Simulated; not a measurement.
{"step": "MoO2I2* → MoOI2* + O*", "covered_by": "CO*, 8 in the cell, or 7.2 a nm²", "face": "Mo(321)", "about": "Part of a network of reactions for the thermal atomic layer deposition of Mo on itself. The slab was cut from the crystal at rev-vdW-DF2's lattice (a = 3.149 Å), and is 8.2 Å thick, with its lowest 45% of atoms held. It has narrow (110) terraces, between close-packed steps. In rev-vdW-DF2's tests of this slab with Cl, CO and an adatom, a finer k-mesh than the energies' moved an energy of adsorption by up to 0.02 eV (0.9%), a wider cell (where the site was the same) by 0.010 eV (0.5%), and more held layers by 0.007 eV (0.4%), where the percentages are of those energies' mean size.", "method": "Plane-wave PAW DFT in our DFT code. rev-vdW-DF2 made the structures and vibrations, from starts that learned potentials proposed, and r²SCAN+rVV10, optB88-vdW and RPBE are single points on those structures. optB88-vdW is close kin to rev-vdW-DF2, so their agreement shows little. RPBE has no dispersion, so it binds large fragments too weakly, to the slab and to each other. A star marks what is adsorbed. Energies are electronic, with no zero-point energy unless they say so. PET-MAD ran with D3 dispersion. The slab is Mo66, with its lowest 30 atoms held, in a cell of 1.11 nm² by 25 Å, with a dipole correction. Its k-mesh is 2×2 shifted for structures and 3×3 for energies, which are extrapolated from a Gaussian smearing of 0.2 eV. Each energy had a search for lower electronic states. rev-vdW-DF2's also tested for a magnet, and the other methods have spin only where it found one. In a bond or a structure the slab's atoms are marked (s) and the layer's (l), and z is from the slab's highest atom under the layer alone. Atoms count as bonded within 1.22 times the sum of their covalent radii plus 0.1 Å, and hollows of different stacking aren't told apart. Wavenumbers are with the slab held still, so by the reduced mass the stretch of a bond to one of its atoms is too low, by up to about half where that atom is much the lighter. The layer is held still too, so the stretch of a heavy atom's bond to one of its light atoms can be several times too low. The layer's copies are spectators, and whatever the equation names is added to them. Every structure has that same count, which stay whole on the slab but are arranged anew, and its energy is taken against the layer alone, as its own search arranged it, which needn't be the lowest way. What is added can squeeze the spectators into the rest of a small cell, which can cost more than on a wide face at this coverage. Only a metal atom that is added, bare or in a complex, may bond to spectators, and not if one of its ligands is their like. Any other bond to one counts as another species, and so as another step. Whether such a layer would form, or last at a process's temperature, isn't tested here. Each reactant and product is at its lowest found, in a cell of its own with the whole layer. But MoO2I2* was sought by landing the free molecule, so a lower form may lie behind a barrier. A path may pass through such a form, and the values still count from the given one.", "the_layer_alone_in_rev-vdW-DF2": {"copies_by_their_bonds": {"C to 4 Mo; O to 1 Mo": 4, "C to 3 Mo; O to 2 Mo": 2, "C to 2 Mo; O to 1 Mo": 1, "C to 2 Mo": 1}}, "search": "The learned potential PET-MAD began 18 scans and 40 guesses with the bonds half made, tried tops in 80 further arrangements of the spectators, and refined the lowest. DFT tried 2 of its lowest paths, and a lower one may exist. Moves between sites, of the spectators too, are taken to be faster than the step.", "known_errors": ["Against 15 barriers of small molecules on Ru, Rh, Ir and NiAl, derived from measurements (three are those of functionals that match molecular beams, one of them RPBE), the mean absolute error was 0.41 eV (46% of the mean size) in rev-vdW-DF2, 0.50 (55%) in r²SCAN+rVV10, 0.35 (39%) in optB88-vdW and 0.16 (18%) in RPBE. On average rev-vdW-DF2 put the 7 from the gas 0.56 eV (77%) too low, the 5 splittings on the surface 0.29 eV (31%) too low and the 3 recombinations 0.28 eV (22%) too high. In rev-vdW-DF2, 29 differences between them of over 0.2 eV (0.87 on average) were 58% off, and 86% had the right sign. So rev-vdW-DF2 missed our pass mark (0.2 eV and 25%, with differences under 50% off and 85% right in sign). RPBE met it. Trends between faces are barely tested. No measured case had a halogen, a precursor or a large ligand, or was on Mo or a silicide.", "In all 26 whole reactions that were checked against tabulated enthalpies (of metal halides, carbonyls and RuO₄), all four methods put the way from the gaseous precursor to the film too far uphill, by a mean 1.6 to 1.9 eV a molecule (47% to 57% of the mean size). Their spread doesn't show this error, and how it's shared among the steps is unknown.", "That check is of clean faces. Among spectators only two values were checked, water's binding among O on Ru and CO's barrier to burning among O on Rh (with 0.44 of a layer, against the measured 0.5), and the mean absolute error was 0.18 eV (20% of the mean size) in rev-vdW-DF2, 0.33 (37%) in r²SCAN+rVV10, 0.18 (21%) in optB88-vdW and 0.27 (30%) in RPBE. These are too few for a pass.", "A lower arrangement may exist. A fragment that is no step's reactant has seldom had such a start.", "Of 161 random states and tops on covered faces, a search twice as long from another seed found one lower by over 0.1 eV for 29 (18%), by 1.12 eV at most, and only a higher one for 25. It found one for 1 of the 2 that had none.", "In 14 random cases with no spin in the narrower cells, VASP's r²SCAN+rVV10 gave the saddles' heights over their two ends within 0.008 eV of this program's on average (1.0% of their mean size), and 0.04 eV at worst."], "outcome": "The top is a saddle that was converged on DFT's forces, with a negative curvature along its mode. DFT relaxations from its two sides gave the structures before and after it. Those could stop at 0.05 eV/Å, so either may be a shelf and no true minimum.", "top_above_the_reactants_eV": {"covered": {"rev-vdW-DF2": 0.27, "r²SCAN+rVV10": 0.23, "optB88-vdW": 0.28, "RPBE": 0.36, "range": "0.13 eV, 46% of their mean size (0.05 eV without RPBE)"}, "clean": {"rev-vdW-DF2": 0.19, "r²SCAN+rVV10": 0.18, "optB88-vdW": 0.15, "RPBE": 0.09}}, "top_above_the_free_molecule_eV": {"covered": {"rev-vdW-DF2": -4.42, "r²SCAN+rVV10": -4.81, "optB88-vdW": -4.36, "RPBE": -1.8, "range": "3.01 eV, 78% of their mean size (0.45 eV without RPBE)", "signs": "agree"}, "clean": {"rev-vdW-DF2": -6.87, "r²SCAN+rVV10": -7.63, "optB88-vdW": -6.74, "RPBE": -4.72}}, "rise_of_the_top_from_the_clean_face_eV": {"rev-vdW-DF2": 2.45, "r²SCAN+rVV10": 2.82, "optB88-vdW": 2.38, "RPBE": 2.92, "range": "0.54 eV, 20% of their mean size (0.44 eV without RPBE)", "signs": "agree"}, "entrance": "PET-MAD pressed the molecule through the layer onto the slab and lifted it off in several ways, and DFT relaxed only the highest point of the lowest one or two, with the height of its centre held and springs that keep its bonds from stretching far, which can raise it. A point whose layer then moved by over 0.8 Å is passed over, so the easiest way in may be lower. It lay 4.4 Å from the slab, and at -0.52 eV against the free molecule in rev-vdW-DF2. So no clear barrier over the gas was seen, but the potential may hide one further in. The layer moved by up to 0.3 Å in that relaxation, so a point further in may lie higher.", "rates": {"about": "By transition-state theory, at kT/h over the highest in free energy of the top and the two sides, with no tunnelling, diffusion or count of equivalent paths. Where two fragments meet, a constant is per site, and is to be multiplied by both coverages. The adsorbate's atoms vibrate harmonically on a rigid slab, with imaginary modes and those under 50 cm⁻¹ raised to that, which understates the entropy of what is loosely bound. They leave out the layer's own vibrations and the entropy of its arrangements. The products apart have no energy here, so no rise to them is counted.", "°C": [200, 300, 400], "forward": {"rev-vdW-DF2_zero_point_change_to_the_top_eV": -0.01, "rev-vdW-DF2_prefactor_over_the_top_at_300_°C_per_s": "2.8e+12", "log10_rate_constant_per_s": {"rev-vdW-DF2": [9.7, 10.2, 10.5], "r²SCAN+rVV10": [10.1, 10.5, 10.8], "optB88-vdW": [9.6, 10.1, 10.5], "RPBE": [8.7, 9.4, 9.9], "range": [1.4, 1.1, 0.9], "range_without_RPBE": [0.5, 0.4, 0.3]}}, "from_the_gas": {"about": "Of an ideal gas that is trapped at every collision, and then either leaves or takes this step, on 15 sites a nm². It assumes a free way to where the path begins, which may be a ready hole in the layer, so the real chance may be orders of magnitude lower.", "collisions_per_site_and_s_at_10_Pa": [4100.0, 3800.0, 3500.0], "log10_chance_per_collision_if_the_way_in_is_free": {"rev-vdW-DF2": [0.0, 0.0, 0.0], "r²SCAN+rVV10": [0.0, 0.0, 0.0], "optB88-vdW": [0.0, 0.0, 0.0], "RPBE": [0.0, 0.0, 0.0], "range": [0.0, 0.0, 0.0], "range_without_RPBE": [0.0, 0.0, 0.0]}}}, "in_rev-vdW-DF2": {"apart": {"MoO2I2*": "Mo to 6 Mo; I to 1 Mo; I to 3 Mo; O to 3 Mo; O to 2 Mo"}, "along_the_path": {"before": {"eV_against_the_top_on_the_structures_mesh": -0.03, "parting_Mo1–O4_Å": 2.26, "bonded": "Mo to 6 Mo; I to 2 Mo; I to 3 Mo; O to 3 Mo; O to 2 Mo"}, "top": {"eV_against_the_top_on_the_structures_mesh": 0.0, "parting_Mo1–O4_Å": 2.58, "bonded": "Mo to 6 Mo; I to 2 Mo; I to 3 Mo; O to 3 Mo; O to 2 Mo"}, "after": {"eV_against_the_top_on_the_structures_mesh": -0.04, "parting_Mo1–O4_Å": 2.98, "bonded": "Mo to 6 Mo; I to 2 Mo; I to 3 Mo; O to 3 Mo; O to 2 Mo"}}, "at_the_top": {"bonds_to_the_slab_Å": {"Mo1–Mo(s)": [2.44, 2.84, 2.88, 2.9, 3.12, 3.16], "I2–Mo(s)": [2.86, 3.22], "I3–Mo(s)": [2.85, 2.9, 3.08], "O4–Mo(s)": [2.02, 2.11, 2.12], "O5–Mo(s)": [1.95, 2.14]}, "own_bonds_Å": {"Mo1–I2": 2.81, "Mo1–I3": 2.77, "Mo1–O5": 2.02}, "bader_charge_e": -1.86, "bader_charges_e": {"Mo1": 0.7, "I2": -0.2, "I3": -0.27, "O4": -1.08, "O5": -1.02}, "work_function_eV": {"the_layer_alone": 5.71, "with_it": 5.45}, "wavenumbers_cm-1": "46 62 67 97 104 116 142 162 204 225 359 364 470 505 561", "to_the_nearest_spectators_Å": ["O5–C(l) 2.97", "O4–C(l) 3.15", "I2–C(l) 3.24"], "structure_Å": "Mo1 0.00 0.00 0.56; I2 -2.05 1.28 2.00; I3 1.49 2.02 1.74; O4 2.32 -1.00 0.05; O5 -1.22 -1.46 1.25; Mo(s) 1.31 -1.79 -1.62; Mo(s) -0.65 0.20 -1.78; Mo(s) 0.48 2.77 -0.87; Mo(s) 2.33 0.76 -0.94; Mo(s) -2.77 -0.66 0.01; Mo(s) -0.73 -2.63 -0.22; Mo(s) -4.54 1.39 -0.04; Mo(s) 3.21 3.17 -0.23; Mo(s) 4.21 -1.28 -0.85; C(l) -2.13 -4.29 1.27; C(l) 4.34 -3.42 0.04; C(l) -5.17 2.11 1.73"}}, "doubts": ["Some of these results are doubtful; see the notes after them."], "notes_on_the_results": {"doubts": ["On PET-MAD 11 of 56 starts of MoO2I2* broke up, so it may split where it reaches the slab, as most of those starts put it in a ready hole in the layer. Its state is only the lowest that stayed whole.", "On PET-MAD 84 of 112 starts of MoO2I2* on the clean face broke up, so it may split as it lands. Its state is only the lowest that stayed whole.", "On a rigid slab the saddle has no imaginary mode, so its lowest one is left out of the rates.", "The top, with the layer, moves an atom of the slab by about 0.93 Å, so it doesn't simply lie on the face as that was cut."]}, "run_times": ["a search for a fragment's layers with the learned potential PET-MAD (110 atoms): 4,876 s on 16 vCPUs (AMD EPYC).", "anneals by molecular dynamics, and relaxations with a learned potential, and not DFT (82 atoms): 76 s on one shared H100.", "relaxations with a learned potential, and not DFT (82 atoms): 2 s on one shared H100.", "rev-vdW-DF2 relaxation of a slab in our DFT code, 5 runs (82 atoms): 141 to 314 s each on 16 vCPUs (AMD EPYC, Intel Xeon).", "rev-vdW-DF2 single point on a slab in our DFT code, with a search for lower electronic states, 3 runs (82 to 87 atoms): 53 to 743 s each on 16 vCPUs (AMD EPYC, Intel Xeon).", "a search for a fragment's poses with the learned potential PET-MAD (71 atoms): 1,011 s on 16 vCPUs (AMD EPYC).", "a search for a step's saddles with the learned potential PET-MAD, 2 runs (71 to 87 atoms): 445 to 1,842 s each on 16 vCPUs (AMD EPYC, Intel Xeon).", "a search for a fragment's poses among spectators with the learned potential PET-MAD (87 atoms): 797 s on 16 vCPUs (AMD EPYC).", "rev-vdW-DF2 search for a saddle and its ends in our DFT code, with the learned potential PET-MAD choosing the steps (87 atoms): 3,106 s on 16 vCPUs (Intel Xeon).", "r²SCAN+rVV10 single point on a slab in our DFT code, with a search for lower electronic states, 2 runs (82 to 87 atoms): 153 to 192 s each on 16 vCPUs (AMD EPYC).", "optB88-vdW single point on a slab in our DFT code, with a search for lower electronic states, 2 runs (82 to 87 atoms): 89 to 179 s each on 16 vCPUs (AMD EPYC, Intel Xeon).", "RPBE single point on a slab in our DFT code, with a search for lower electronic states, 2 runs (82 to 87 atoms): 74 to 102 s each on 16 vCPUs (AMD EPYC, Intel Xeon).", "rev-vdW-DF2 force constants of an adsorbate by finite differences in our DFT code (87 atoms): 454 s on 16 vCPUs (AMD EPYC)."]}